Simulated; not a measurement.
{"formula": "FePd12Al3", "space_group": "P4/mmm", "property": "Bader charges", "method": {"name": "r²SCAN, with Bader's analysis of the density", "program": "our DFT code", "known_error": "In our tests on over 100 crystals, our DFT code's and VASP's mean charges of an element differed by 0.01 e in the median, and by about 0.3 e at most, in perchlorates, where our DFT code's match a calculation with all the electrons."}, "notes": ["Sites are numbered by element in the order of the structure's list, and are given only where an element's atoms differ by 0.05 e or more.", "A Bader charge is not an oxidation state: in a salt it's usually smaller, and in an alloy it also counts how the atoms share the space.", "Our own script averages the atoms' charges, and gives any maximum of the density on a bond between two like atoms of a non-metal or metalloid to those atoms.", "Electrons between the atoms, as in an electride, count as an atom's unless the density has a maximum there.", "The remaining notes are on the crystal's structure and ground state.", "r²SCAN puts the magnetic metals Cr, Fe and Co too low in energy beside many of their compounds, so one that has been made can seem unstable, most of all where that element is among its competing phases.", "r²SCAN can give a metal moments that are too large, or that the real one lacks, and can choose the wrong order."], "caution": "The crystal's structure or ground state is in some doubt; see the notes after the results.", "values": {"mean_charges_e": {"Fe": 0.85, "Pd": -0.51, "Al": 1.74}, "charges_of_unlike_sites_e": {"Pd1": -0.28, "Pd2": -0.58, "Pd3": -0.57, "Pd4": -0.42, "Pd5": -0.6}, "mean_basin_volumes_Å3": {"Fe": 10.8, "Pd": 16.6, "Al": 7.3}}, "structure": {"cell": {"a": 3.879, "c": 15.396}, "sites": [["Fe", "1a", 0, 0, 0], ["Pd", "1c", 0.5, 0.5, 0], ["Pd", "1d", 0.5, 0.5, 0.5], ["Pd", "2h", 0.5, 0.5, 0.249], ["Pd", "4i", 0, 0.5, 0.124], ["Pd", "4i", 0, 0.5, 0.3744], ["Al", "1b", 0, 0, 0.5], ["Al", "2g", 0, 0, 0.2505]], "relaxed_in": "r²SCAN", "starting_structure": "a calculated one from the Alexandria database"}, "ground_state": {"method": "r²SCAN", "program": "our DFT code", "energy_above_hull_meV_per_atom": 40, "magnetic_order": "antiferromagnetic", "kind_of_order_is_decided_in_this_method": false}, "notes_on_the_results": {"notes": ["The remaining notes are on the crystal's structure and ground state.", "The magnetic order is undecided, since the lowest states are too close to rank with confidence."]}, "run_times": {"this_property": ["Our DFT code, r²SCAN single point with Bader charges (32 atoms, 576 k-points, spin-polarised): 2.6 min on 16 vCPUs (AMD EPYC)."]}}